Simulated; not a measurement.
{"formula": "Cs2AgCaBr5", "space_group": "Cmc2_1", "property": "relaxed structure and formation energy", "method": {"name": "r²SCAN+rVV10", "program": "dft"}, "notes": ["A learned potential took the relaxation's first steps, and DFT finished it. No distortion of lower symmetry was looked for, except any that an order of spins or orbitals brings, so the crystal may be unstable against one.", "The hull is built from a list of measured and predicted phases of these elements, in the same method. Most of those were relaxed by a learned potential and then loosely by DFT, which in a few left the potential's cell as it was.", "In our tests the cohesive energies of 22 transition metals missed by 0.4 eV per atom on average, and a compound carries its elements' errors in proportion.", "A label such as Cs1 counts that element's sites, in the structure's order.", "The formation energy is relative to bcc Cs, fcc Ag, fcc Ca and solid Br₂.", "Our list of phases has no other structure of this formula, so none was compared.", "r²SCAN+rVV10 puts Cu's and Ag's filled d levels too high, so such a compound's gap is typically 1 to 2 eV too narrow, and can close."], "values": {"formation_energy_eV_per_atom": -1.784, "energy_above_hull_meV_per_atom": 26, "cohesive_energy_eV_per_atom": 3.38, "band_gap_eV": 3.31, "gap_is_direct": true, "least_direct_gap_eV": 3.31, "density_g_per_cm3": 4.2, "volume_Å3_per_atom": 35.76, "magnetic_order": "none", "dimensions_of_bonding": 3, "is_polar": true, "nearest_neighbours_Å": {"Ag–Br": 2.59, "Ca–Br": 2.83, "Cs–Br": 3.47}, "neighbours": {"Cs1": "8 Br at 3.50 to 3.97 Å", "Cs2": "8 Br at 3.47 to 4.02 Å", "Ag": "4 Br (1 at 2.59, 2 at 2.68 and 1 at 2.99 Å) [AgBr₄, with angles of 94, 97, 112 and 122°]", "Ca": "6 Br (1 at 2.83, 3 at 2.93 and 2 at 2.97 Å) [CaBr₆ octahedron, angles 82 to 99°]", "Br1": "2 Ag at 2.68 Å, 1 Ca at 2.93 Å and 2 Cs at 3.97 and 4.02 Å", "Br2": "2 Ca at 2.93 Å (99° apart) and 3 Cs (2 at 3.62 and 1 at 3.63 Å)", "Br3": "2 Ca at 2.97 Å, 1 Ag at 2.99 Å and 3 Cs (1 at 3.73 and 2 at 3.85 Å)", "Br4": "1 Ca at 2.83 Å and 4 Cs (2 at 3.55 and 2 at 3.58 Å)", "Br5": "1 Ag at 2.59 Å and 4 Cs (2 at 3.47 and 2 at 3.50 Å)"}, "shortest_distances_of_other_pairs_Å": {"Ag–Ca": 3.91}, "lowest_mixture_of_other_formulas": [{"formula": "CsCaBr3", "space_group": "I4/mcm", "share_of_atoms": 0.556, "formation_energy_eV_per_atom": -2.256, "structure_is_by_analogy": true}, {"formula": "CsAgBr2", "space_group": "Cmcm", "share_of_atoms": 0.444, "formation_energy_eV_per_atom": -1.254, "structure_is_from": "the Materials Project"}], "energy_above_that_mixture_meV_per_atom": 26}, "structure": {"cell": {"a": 4.457, "b": 20.186, "c": 14.309}, "sites": [["Cs", "4a", 0, 0.113, 0], ["Cs", "4a", 0, 0.1319, 0.3741], ["Ag", "4a", 0, 0.4502, 0.2391], ["Ca", "4a", 0, 0.2017, 0.6727], ["Br", "4a", 0, 0.0587, 0.6358], ["Br", "4a", 0, 0.2904, 0.0406], ["Br", "4a", 0, 0.3108, 0.309], ["Br", "4a", 0, 0.3416, 0.6846], ["Br", "4a", 0, 0.5022, 0.4047]], "relaxed_in": "r²SCAN+rVV10", "before_relaxation": {"source": "a calculated one from the Alexandria database", "space_group": "Cmc2_1", "cell": {"a": 4.538, "b": 21.247, "c": 14.663}, "sites": [["Cs", "4a", 0, 0.1151, 0], ["Cs", "4a", 0, 0.1265, 0.3748], ["Ag", "4a", 0, 0.4386, 0.2442], ["Ca", "4a", 0, 0.2062, 0.6709], ["Br", "4a", 0, 0.0688, 0.6428], ["Br", "4a", 0, 0.2885, 0.0398], ["Br", "4a", 0, 0.3051, 0.305], ["Br", "4a", 0, 0.3401, 0.6846], ["Br", "4a", 0, 0.4971, 0.4018]]}}, "notes_on_the_results": {"notes": ["Through its 4 Br, Ag shares edges with 2 Ca, and corners with 2 Ag (Ag–Br–Ag 112°). Through its 6 Br, Ca shares edges with 2 Ag and 2 Ca. That count leaves out Cs.", "No moments survive from a start with parallel spins.", "The band gap is direct, at Γ."], "on_the_method": {"known_error": "On compounds with a large volume per atom in our tests, it missed measured formation enthalpies by 0.06 eV per atom and volumes by 1.7% on average. Its competing phases and elements may have used any of our builds. Put on one zero, their energies agreed within 0.13 meV per atom in nine of ten, but about one magnetic run in fifty ended in another state."}}, "run_times": {"relaxation_and_ground_state": ["The learned potential PET-MAD, first guess at the structure, which DFT may not use (18 atoms): 14 s on 4 vCPUs (AMD EPYC).", "r²SCAN+rVV10 single point (18 atoms, 20 k-points, spin-polarised): 77 s on 4 vCPUs (Intel Xeon).", "r²SCAN+rVV10 relaxation, 2 runs (18 atoms): 28 s (81 k-points, 2 steps) and 29 s (20 k-points, 8 steps) on 16 vCPUs (Intel Xeon).", "r²SCAN+rVV10 single point with band energies, 2 runs (18 atoms, 20 k-points): 12 s (bands at 26 k-points) and 20 s (bands at 8 k-points) on 16 vCPUs.", "Together these used 30 vCPU-minutes."]}}